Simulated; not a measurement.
{"formula": "Ca4Rh", "space_group": "I4_1/amd", "property": "plasma frequency and Fermi velocity", "method": {"name": "r²SCAN", "program": "The DFT code and BoltzTraP2 26.3.1", "known_error": "In our tests on 28 metals, its plasma frequencies missed the measured ones by 13% in the median and were mostly too high, most of all in the magnets Fe and FeSn, at 1.7 and 2.6 times the measured."}, "notes": ["BoltzTraP2 interpolated the bands from 163 irreducible k-points. The sums over the Fermi surface are at 300 K, without spin–orbit coupling. The plasma frequency is Drude's, unscreened. All electrons are taken to have one mean free path λ, which isn't calculated. Correlations that make electrons heavier are left out."], "values": {"plasma_frequency_eV": 2.76, "rms_fermi_velocity_1e5_m_per_s": 4.41, "resistivity_times_mean_free_path_1e-16_ohm_m2": 29.5, "lowest_plasma_frequency_eV": 2.61, "highest_plasma_frequency_eV": 3.04, "resistivity_times_mean_free_path_along_best_axis_1e-16_ohm_m2": 24.1, "resistivity_times_mean_free_path_along_worst_axis_1e-16_ohm_m2": 33.2}, "structure": {"origin_choice": 2, "cell": {"a": 9.059, "c": 8.287}, "sites": [["Ca", "16h", 0, 0.0503, 0.1948], ["Rh", "4a", 0, 0.75, 0.125]], "relaxed_in": "r²SCAN", "starting_structure": "a calculated one, made by putting other elements into a structure from the Materials Project or the Crystallography Open Database and relaxing it with the learned potential PET-OMat"}, "ground_state": {"method": "r²SCAN", "program": "dft", "energy_above_hull_meV_per_atom": 3, "magnetic_order": "none"}, "notes_on_the_results": {"notes": ["The plasma frequency is 2.61 eV in the ab plane and 3.04 along c, with a root mean square of 2.76. On their own k-mesh, these sums have 0.51 states per eV and atom at the Fermi level.", "The resistivity times λ is 33.2 × 10⁻¹⁶ Ω m² in the ab plane and 24.1 along c, with a harmonic mean of 29.5."]}, "run_times": {"this_property": ["r²SCAN single point with band energies (10 atoms, 5×5×5 k-mesh, bands at 30 k-points): 18 s on 4 vCPUs (AMD EPYC).", "r²SCAN single point with band energies, 4 runs (10 atoms, 5×5×5 k-mesh): from 9 s (bands at 75 k-points) to 20 s (bands at 320 k-points) on 16 vCPUs (AMD EPYC), summing to 56 s.", "BoltzTraP2, band interpolation and Boltzmann transport, 3 runs (10 atoms, 8 bands): from 3 s (30 irreducible k-points) to 4 s (163 irreducible k-points) on 4 vCPUs (AMD EPYC), summing to 10 s.", "Together these used 17 vCPU-minutes."]}}